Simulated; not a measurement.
{"formula": "K2Na3InO4", "space_group": "Pnnm", "property": "refractive index and optical absorption", "method": {"name": "r²SCAN by independent particles, moved to HSE06's gap, without excitons, local fields, phonons or spin–orbit coupling", "program": "dft", "known_error": "In our tests on 54 crystals with direct gaps over 1.2 eV, it missed the refractive index measured below the gap by 3% on average, while Abbe numbers were about a quarter too high, and absorption near the edge was often only half the measured."}, "notes": ["The onsets share the error of HSE06's gap. In our tests on 31 oxides and halides of Zn, Cd, Ga, In, Ge, Sn or Sb, HSE06's gap was nearly always narrower than the measured one, by 0.55 eV on average.", "The remaining notes are on the crystal's structure and ground state.", "The gap in r²SCAN is typically 20 to 30% too narrow, by our tests."], "values": {"refractive_index_at_long_wavelengths": 1.69, "electronic_permittivity": 2.87, "refractive_index_at_589_nm": 1.74, "refractive_index_at_589_nm_by_polarisation": {"along a": 1.75, "along b": 1.74, "along c": 1.74}, "birefringence_at_long_wavelengths": 0.01, "birefringence_at_589_nm": 0.009, "abbe_number": 18, "onset_of_direct_absorption_at_1_per_μm_eV": 3.53, "onset_above_band_gap_eV": 0.02, "onset_of_direct_absorption_at_10_per_μm_eV": 4.06, "direct_absorption_at_589_nm_per_μm": 0, "efficiency_of_an_ideal_solar_cell_0.5_μm_thick_by_direct_absorption_percent": 1.1}, "structure": {"cell": {"a": 9.212, "b": 9.504, "c": 7.533}, "sites": [["K", "4e", 0, 0, 0.2438], ["K", "4g", 0.2667, 0.2637, 0], ["Na", "4g", 0.2629, 0.925, 0], ["Na", "8h", 0.0175, 0.3495, 0.2487], ["In", "4g", 0.2274, 0.6284, 0], ["O", "4g", 0.0578, 0.778, 0], ["O", "4g", 0.4314, 0.7234, 0], ["O", "8h", 0.1994, 0.5164, 0.2327]], "relaxed_in": "r²SCAN", "starting_structure": "a measured one from the Crystallography Open Database"}, "ground_state": {"method": "r²SCAN", "program": "dft", "energy_above_hull_meV_per_atom": 0, "magnetic_order": "none"}, "notes_on_the_results": {"notes": ["Every transition is moved up by 0.92 eV, which makes the least direct gap 3.51 eV, as in HSE06. That is also its band gap.", "The transition across r²SCAN's least direct gap, at Γ, is allowed: its Kane energy 2|p|²/m is 2.27 eV, as a mean over polarisations (0.00 along a, 4.2 along b and 2.6 along c). That is summed over the 2 transitions within about 0.03 eV of the lowest. Another strong transition lies only 0.05 eV higher, and isn't counted.", "The polarisations' onsets lie close together: their spread, from where one reaches 1 per μm to where all do, is 0.05 eV.", "Up to 11 eV, the mean ε₂, smoothed by 0.1 eV, has peaks of 1.9 at 5.8 eV, 2.4 at 7.5 eV and 2.9 at 8.3 eV."]}, "run_times": {"this_property": ["HSE06 single point with band energies (40 atoms, 3×3×3 k-mesh, bands at 7 k-points): 49 s on 32 vCPUs (AMD EPYC).", "r²SCAN single point with independent-particle optics (40 atoms, 36 k-points, 298 bands, k·p interpolation between the k-points): 55 s on 16 vCPUs (AMD EPYC).", "r²SCAN single point with independent-particle optics (40 atoms, 36 k-points, 1 k-point for the optics, 67 empty bands): 23 s on 16 vCPUs (AMD EPYC).", "Together these used 47 vCPU-minutes."]}}